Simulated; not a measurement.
{"formula": "AgCd2AlSe4", "space_group": "I-42m", "property": "refractive index and optical absorption", "method": {"name": "r²SCAN+rVV10 by independent particles, moved to HSE06's gap, without excitons, local fields, phonons or spin–orbit coupling", "program": "dft", "known_error": "In our tests on 54 crystals with direct gaps over 1.2 eV, it missed the refractive index measured below the gap by 3% on average, while Abbe numbers were about a quarter too high, and absorption near the edge was often only half the measured."}, "notes": ["The onsets share the error of HSE06's gap. In our tests on 80 compounds of Cu or Ag, HSE06 missed the measured gap by 0.35 eV on average, and was usually too narrow.", "The remaining notes are on the crystal's structure and ground state.", "r²SCAN+rVV10 puts Cu's and Ag's filled d levels too high, so such a compound's gap is typically 0.6 to 1.1 eV too narrow, and can close."], "caution": "Some of these results are doubtful; see the notes after them.", "structure": {"cell": {"a": 6.05, "c": 11.49}, "sites": [["Ag", "2a", 0, 0, 0], ["Cd", "4d", 0, 0.5, 0.25], ["Al", "2b", 0, 0, 0.5], ["Se", "8i", 0.2317, 0.2317, 0.3837]], "relaxed_in": "r²SCAN+rVV10", "starting_structure": "a calculated one, made by putting other elements into a structure from the Materials Project or the Crystallography Open Database and relaxing it with the learned potential PET-OMat"}, "values": {"refractive_index_at_long_wavelengths": 2.45, "electronic_permittivity": 6.02, "refractive_index_at_589_nm": 2.74, "refractive_index_at_589_nm_by_polarisation": {"across c": 2.76, "along c": 2.69}, "birefringence_at_long_wavelengths": 0.024, "birefringence_at_589_nm": 0.07, "abbe_number": null, "onset_of_direct_absorption_at_1_per_μm_eV": 1.99, "onset_above_band_gap_eV": 0.13, "onset_of_direct_absorption_at_10_per_μm_eV": 3.33, "direct_absorption_at_589_nm_per_μm": 2.6, "efficiency_of_an_ideal_solar_cell_0.5_μm_thick_by_direct_absorption_percent": 22.4}, "ground_state": {"method": "r²SCAN+rVV10", "program": "dft", "energy_above_hull_meV_per_atom": 0, "magnetic_order": "none"}, "notes_on_the_results": {"notes": ["Every transition is moved up by 0.56 eV, which makes the least direct gap 1.85 eV, as in HSE06. That is also its band gap.", "The transition across r²SCAN+rVV10's least direct gap, at Γ, is allowed: its Kane energy 2|p|²/m is 2.7 eV, as a mean over polarisations (0.00 across c and 8.0 along c).", "Some polarisation reaches 1 per μm at 1.88 eV, and at 2.05 eV all of them do, a spread of 0.18 eV. By axis, it is first reached at 2.05 eV across c and 1.88 eV along c.", "Up to 9 eV, the mean ε₂, smoothed, has peaks of 8.3 at 6.5 eV and 8.5 at 7.5 eV.", "Light of 589 nm lies above the direct gap, so the index there is the real part of a complex one, which we haven't tested and which can change fast with the wavelength. The mean index rises by 0.0391 from 656 to 486 nm, for an Abbe number of 44.5, which doesn't count, since the crystal absorbs at or near those wavelengths.", "Sunlight (AM1.5G) offers 18.1 mA/cm² above the band gap of 1.85 eV, of which a film 500 nm thick on a mirror, with no reflection at its front, absorbs 15.7. With only the radiative loss of a perfect absorber with that gap, a film's efficiency would be 22.4%.", "Spin–orbit coupling, which is left out, narrows the band gap by 0.06 eV, and may move the onsets by as much."]}, "run_times": {"this_property": ["HSE06 single point with band energies (8 atoms, 75 k-points, bands at 2 k-points): 85 s on 16 vCPUs (Intel Xeon).", "r²SCAN+rVV10 single point with independent-particle optics, 2 runs (8 atoms, 75 k-points): 27 s (1 k-point for the optics, 13 empty bands) and 82 s (39 empty bands) on 4 vCPUs (Intel Xeon 6975P-C).", "Together these used 30 vCPU-minutes."]}}